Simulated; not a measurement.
{"formula": "ScMnGe", "space_group": "P-62m", "property": "phonon-limited electrical resistivity", "method": {"name": "An attempt at harmonic phonons and their coupling to each spin's electrons by linear response in PBEsol, without spin–orbit coupling, and then at the Boltzmann equation with the spins held as they came out, whose result our own script scales to the converged plasma energies", "program": "dft"}, "notes": ["Magnons and disorder of the spins are left out. They add to the resistivity and mix the two spins' currents, the more so the nearer the ordering temperature is, which isn't calculated here.", "These numbers are for spins that are held in order, which can itself make directions differ. If the real crystal orders only below 300 K, or not at all, then at 300 K its current isn't polarised, and any disordered moments may scatter more than the phonons do.", "It's in PBEsol since we don't run r²SCAN's linear response on magnets.", "The remaining notes are on the crystal's structure and ground state.", "r²SCAN can give a metal moments that are too large, or that the real one lacks, and can choose the wrong order.", "r²SCAN's large moments on Mn made several metals' volumes over 5% too large in our tests."], "caution": "Some of these results are doubtful; see the notes after them.", "structure": {"cell": {"a": 6.725, "c": 3.966}, "sites": [["Sc", "3f", 0.4185, 0, 0], ["Mn", "3g", 0.7583, 0, 0.5], ["Ge", "1a", 0, 0, 0], ["Ge", "2d", "1/3", "2/3", 0.5]], "relaxed_in": "r²SCAN", "starting_structure": "a calculated one from the Materials Project"}, "values": {"resistivity_300K_microohm_cm": null}, "ground_state": {"method": "r²SCAN", "program": "dft", "energy_above_hull_meV_per_atom": 0, "magnetic_order": "antiferromagnetic"}, "notes_on_the_results": {"notes": ["No value is given. Its Fermi surface has features that are too fine for the mesh. No larger mesh was tried, by our limits on a calculation's memory and time.", "The run's numbers follow all the same. They may be far off.", "The DFT code relaxed the crystal again in PBEsol, starting from the ground state's magnetic order, where its volume is 7.9% smaller. The moments within its atoms' spheres are 32% below the ground state's. Linear response gave its harmonic phonons and their coupling to each spin's electrons, on a mesh that stands for a supercell 11 Å wide.", "With the spins held as they came out, the Boltzmann equation gives a perfect crystal 244 μΩ cm from phonons at 300 K, as the inverse of its mean conductivity. Its principal values are 94.2, 1106 and 1270. The mean free path, weighted by the current, is 1.41 nm. That is so short that a real crystal's resistivity would begin to saturate.", "Carriers, in PBEsol: those of each spin have a plasma energy of 1.07 eV and 0.42 states per eV per atom, with λ = 0.64 and λ_tr = 0.61. λ_tr counts each collision by how much it turns the current.", "The two spins conduct alike along every direction, so the current isn't polarised.", "By Drude's formula, the resistivity is scaled from the plasma energies on the Fermi surface's mesh to the converged ones. On half as many points along each axis of that mesh, it differs by up to 6%. For a spin that carries much of the current, the density of states on the mesh for the Fermi surface is 10% above the converged one, so λ is probably about as much too high. The phonons' own mesh wasn't refined. At q = (0, 0, 0.5), q = (0.25, 0, 0), q = (0.25, 0, 0.5), q = (0.25, −0.5, 0.5), q = (0.5, −0.5, 0) and q = (0.5, −0.5, 0.5) in the reciprocal axes of the cell that is given, where a distortion would double the magnetic cell, the phonons are merely interpolated, so an instability there could be missed.", "The remaining notes are on the crystal's structure and ground state.", "In its magnetic order, a distortion strains the crystal by up to 0.4% and shifts atoms by up to 0.03 Å, which is averaged out in the structure that is given."], "on_the_method": {"known_error": "It leaves out magnons and disorder of the spins, and in our tests it gave 0.24 to 0.79 times the measured resistivities of seven magnets that are ordered at 300 K, and Fe's current a polarisation of 21%, against 77% measured in a film (arXiv:2412.20531). Those runs had passed the checks that this one failed."}}, "run_times": {"this_property": ["PBEsol single point (18 atoms, 30 k-points, spin-polarised): 17 s on 4 vCPUs (AMD EPYC).", "PBEsol single point (18 atoms, 324 k-points, spin-polarised): 42 s on 16 vCPUs (AMD EPYC).", "PBEsol relaxation (18 atoms, 120 k-points, spin-polarised, 7 steps): 39 s on 16 vCPUs (AMD EPYC).", "PBEsol DFPT electron–phonon coupling with its ground state and Boltzmann resistivity (18 atoms, 162 k-points, 6-point q-mesh, 3,072-point fine k- and q-mesh, spin-polarised): 4.7 h on 60 vCPUs (Intel Xeon).", "Together these used 280 vCPU-hours."]}}